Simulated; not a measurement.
{"material": "amorphous Nb₀.₆Si₀.₄O₂.₃ on monolayer MoTe₂", "family": "amorphous insulators on monolayer channels", "design": {"channel": "MoTe2", "host": "Nb", "guest": "Si", "share": 0.4, "nitrogen": 0}, "what": "one periodic stack of amorphous Nb₀.₆Si₀.₄O₂.₃ and monolayer MoTe₂, with two interfaces", "formula": "Mo12Nb26H8O103Si17Te24", "method": "A stack is periodic, with one perfect trigonal prismatic sheet of 12 formula units between the two faces of a film of the insulator. The film was melted and quenched alone by the learned potential PET-MAD, with every mass set to 25 u, and four hydrogens on each face, which extra anions balance (two H₂O in an oxide). Restraints kept it within 21 Å, the anions apart, and each hydrogen on an anion near its face. That potential, with D3's dispersion, laid the sheet on the film and set the stack's height. Then r²SCAN+rVV10 relaxed its atoms for up to about eight steps at Γ, and r²SCAN at one other k-point lined up the sheet and the film's middle by the potentials at their atoms. The insulator's edges are medians over 6 cells of the glass alone, which PET-MAD quenched and r²SCAN relaxed. They are from PBE0 with 1/ε∞ of exact exchange, in one snapshot of PET-MAD's zero-point and 300 K vibrations. The sheet is cut from the 2H crystal, as r²SCAN+rVV10 relaxes that. Its edges are the free sheet's in HSE06, each moved as spin–orbit coupling moves r²SCAN's. The code is our DFT code, but for the crystal, the spin–orbit shifts and the glass's ε∞, which are VASP's. VASP is version 6.6.1, in our patched build r9 for the channel, and our patched build r10 for the permittivity. Stacks and cells of the glass are tested by their structures, with limits of our own, and those that fail are left out of the means. A stack fails if its film flew apart in the melt, if its film is polarised, if it holds a molecule of N₂, or if it partly crystallised. A cell of the glass fails for either of the last two reasons, and also counts as partly crystallised if neighbouring cations' bond-order vectors q₆ overlap by over 0.5 on average. One with a bond between two anions is also run in r²SCAN on 2×2×2 k-points, and fails unless it has a gap of at least 0.5 eV there. Any that fail several tests are counted under only one. The method's own check against measurements was made without these tests. A film counts as polarised if its ions' formal charges, such as −2 for O, add up to a dipole of over 15 e Å, or if its potential varies by over 1 eV with depth. That potential is r²SCAN's at the atoms, less the bulk glass's, averaged over each of six layers 3 Å deep, and without the part that the two surfaces share in the median of this design's films. In 1 of the 6 cells of the glass that count, the relaxation stopped with a force of over 0.1 eV/Å left. The largest is 0.11 eV/Å. In 5 of the 6 cells of the glass that count, the conduction edge passes over a different number of empty levels in the snapshot than at rest, so its shift with the vibrations is partly a change of level. PET-MAD gives forces in two ways, as the gradient of its energy and by a quicker direct prediction, which needn't agree with it. The glass alone was quenched with the gradient. The stacks, and the glasses in the method's own check against measurements, were quenched with the direct forces.", "check_against_measurements": {"summary": "This method failed its check, against 20 barriers for holes by photoemission on MoS₂ and WS₂ of one or more layers. A change of insulator was 1.31 eV off (root mean square), where 0.5 was allowed and predicting no change gives 1.28. The values were 1.0 eV off, and the worst, one each of TiO₂ and ZnO, 2.5 eV. Three changes of channel on silica were 0.95 eV off, against 0.57. Six conduction edges by internal photoemission were from 0.4 eV too low to 1.4 eV too high. These figures are from before hydrogen was tethered to the anions in the melt. The channel's gap, which the barrier for electrons subtracts, is unchecked, as are the density, the permittivity and the bonds.", "properties": {}}, "caveats": ["A stack has a gap if r²SCAN gives it over 0.3 eV at its one k-point. The others are averaged in, and the mean is unsound if they are the majority.", "By our own rule, a cell is partly crystallised if its cations' strongest Bragg peak is over half a perfect crystal's. Glassy ones have 0.15 to 0.4 of it, and some lie between.", "The hybrid's gaps of these glasses can miss those of real films by about 2 eV either way. Silica's is 9.9 eV against a measured 8.9 (Afanas'ev and Stesmans, 2000).", "The quick quench leaves defects in some films, such as molecules of water, or silicon with under four anions."], "caution": "Some of these results are doubtful; see the notes after them.", "this_stack": {"electron_barrier_ev": -0.044, "hole_barrier_ev": 4.495, "r2scan_gap_at_one_k_point_ev": 0.324}, "mean_of_all_stacks": {"electron_barrier_ev": null, "hole_barrier_ev": null, "percent_with_a_gap": 46.667}, "stacks_in_the_mean": "15 of 16", "partly_crystallised": false, "strongest_bragg_peak_of_the_cations": 0.187, "closest_pair_across_without_hydrogen": {"atoms": "Te–O", "angstrom": 3.08}, "hydrogens_on_no_anion": 0, "oxygens_with_two_or_more_hydrogens": 0, "silicons_with_under_four_anions": 0, "quench_ps": 14.1, "structure_from_learned_potential": {"lattice_angstrom": [[12.271, 0.0, 0.0], [-6.135, 10.627, 0.0], [0.0, 0.0, 28.45]], "sites_fractional": [["Mo", 0.1671, 0.6681, 0.0538], ["Te", 0.8343, 0.3359, 0.9911], ["Te", 0.8341, 0.3329, 0.1179], ["Mo", 0.3331, 0.0011, 0.0531], ["Te", 0.999, 0.667, 0.9915], ["Te", 0.0024, 0.6694, 0.118], ["Mo", 0.1675, 0.1681, 0.0542], ["Te", 0.8321, 0.8332, 0.9912], ["Te", 0.8339, 0.8356, 0.1183], ["Mo", 0.3343, 0.502, 0.0543], ["Te", 0.0, 0.1672, 0.9911], ["Te", 0.0001, 0.1679, 0.1171], ["Mo", 0.4998, 0.8342, 0.0532], ["Te", 0.1678, 0.5012, 0.9906], ["Te", 0.1663, 0.5012, 0.1169], ["Mo", 0.4995, 0.3337, 0.0559], ["Te", 0.165, 0.0001, 0.9908], ["Te", 0.1677, 0.0012, 0.117], ["Mo", 0.6673, 0.6695, 0.0554], ["Te", 0.3352, 0.3351, 0.9913], ["Te", 0.3326, 0.335, 0.1179], ["Mo", 0.8328, 0.0004, 0.0542], ["Te", 0.5015, 0.6672, 0.9908], ["Te", 0.5003, 0.6695, 0.1169], ["Mo", 0.6677, 0.1682, 0.054], ["Te", 0.3332, 0.8335, 0.9898], ["Te", 0.3337, 0.8364, 0.116], ["Mo", 0.8353, 0.5009, 0.056], ["Te", 0.501, 0.1692, 0.9911], ["Te", 0.4996, 0.1655, 0.1174], ["Mo", 0.9994, 0.8345, 0.0546], ["Te", 0.6677, 0.5011, 0.9948], ["Te", 0.6671, 0.5016, 0.1187], ["Mo", 0.0005, 0.3349, 0.054], ["Te", 0.6671, 0.0009, 0.9904], ["Te", 0.6654, 0.0005, 0.1167], ["O", 0.3535, 0.6373, 0.3754], ["Si", 0.3355, 0.9384, 0.4304], ["Si", 0.4817, 0.3862, 0.7822], ["Nb", 0.6401, 0.3688, 0.526], ["O", 0.7498, 0.0838, 0.5701], ["Si", 0.9942, 0.9324, 0.8077], ["Si", 0.6853, 0.5301, 0.6708], ["O", 0.0062, 0.7316, 0.7097], ["O", 0.5069, 0.1984, 0.5209], ["O", 0.1789, 0.4285, 0.6137], ["O", 0.7432, 0.2748, 0.8204], ["Si", 0.1203, 0.3835, 0.5629], ["Si", 0.1403, 0.7398, 0.7208], ["O", 0.4819, 0.5446, 0.318], ["O", 0.8446, 0.0359, 0.6458], ["Nb", 0.3429, 0.1166, 0.6557], ["Nb", 0.8776, 0.3475, 0.4073], ["O", 0.9561, 0.754, 0.4335], ["O", 0.3347, 0.6854, 0.2008], ["O", 0.0466, 0.0162, 0.5454], ["O", 0.1466, 0.2715, 0.5471], ["O", 0.6774, 0.2241, 0.7329], ["O", 0.6259, 0.4234, 0.5797], ["O", 0.9187, 0.5885, 0.2986], ["Nb", 0.8072, 0.1881, 0.5176], ["O", 0.7602, 0.3101, 0.5436], ["O", 0.046, 0.9051, 0.3446], ["O", 0.6629, 0.6266, 0.9044], ["O", 0.8894, 0.5016, 0.4031], ["Nb", 0.2126, 0.566, 0.6552], ["O", 0.3559, 0.9652, 0.4859], ["O", 0.6729, 0.5239, 0.2764], ["O", 0.9052, 0.8269, 0.7684], ["Nb", 0.5258, 0.5615, 0.4832], ["O", 0.9678, 0.7828, 0.5951], ["O", 0.6681, 0.1021, 0.4765], ["O", 0.4944, 0.5734, 0.2326], ["O", 0.8968, 0.8674, 0.6814], ["Si", 0.5899, 0.5926, 0.2764], ["Nb", 0.11, 0.9379, 0.5899], ["Nb", 0.6428, 0.2299, 0.6683], ["Si", 0.6312, 0.2444, 0.7841], ["O", 0.5025, 0.462, 0.8319], ["Nb", 0.1906, 0.2035, 0.7423], ["O", 0.5061, 0.187, 0.6261], ["Nb", 0.8147, 0.0049, 0.3745], ["O", 0.8823, 0.9487, 0.8335], ["O", 0.4545, 0.754, 0.886], ["Nb", 0.4048, 0.9628, 0.7604], ["O", 0.2019, 0.9034, 0.5505], ["O", 0.8577, 0.8979, 0.3997], ["Nb", 0.3358, 0.082, 0.5243], ["Nb", 0.4879, 0.6397, 0.7366], ["O", 0.3588, 0.6337, 0.7932], ["O", 0.9688, 0.3389, 0.562], ["Nb", 0.8022, 0.6028, 0.4278], ["O", 0.075, 0.0958, 0.4303], ["O", 0.1873, 0.3441, 0.7524], ["O", 0.2955, 0.2189, 0.6865], ["O", 0.4759, 0.0333, 0.4092], ["O", 0.5995, 0.3597, 0.7838], ["O", 0.8075, 0.9861, 0.7366], ["O", 0.2296, 0.8781, 0.7444], ["Nb", 0.7417, 0.9105, 0.7946], ["Si", 0.8922, 0.7596, 0.717], ["O", 0.9918, 0.1178, 0.3429], ["O", 0.1473, 0.6458, 0.3522], ["O", 0.2301, 0.5552, 0.2829], ["O", 0.4992, 0.4911, 0.7427], ["O", 0.7375, 0.4689, 0.4708], ["O", 0.021, 0.3629, 0.3713], ["O", 0.7075, 0.2168, 0.3965], ["Nb", 0.0712, 0.5823, 0.293], ["Nb", 0.0472, 0.923, 0.4037], ["Nb", 0.3928, 0.5043, 0.3758], ["Nb", 0.6615, 0.5239, 0.8627], ["O", 0.3313, 0.5791, 0.7071], ["O", 0.5176, 0.6338, 0.5397], ["O", 0.1665, 0.5523, 0.4354], ["O", 0.4841, 0.8784, 0.7467], ["O", 0.1303, 0.6409, 0.7611], ["Nb", 0.3821, 0.6399, 0.2513], ["O", 0.69, 0.7413, 0.282], ["Nb", 0.5618, 0.6812, 0.6086], ["O", 0.6323, 0.8611, 0.6087], ["O", 0.2475, 0.3462, 0.3692], ["Si", 0.6218, 0.0788, 0.4208], ["O", 0.2998, 0.7966, 0.4174], ["Si", 0.7139, 0.0104, 0.621], ["O", 0.6342, 0.3846, 0.6833], ["O", 0.5861, 0.7382, 0.6922], ["Nb", 0.1791, 0.5144, 0.7675], ["Nb", 0.8989, 0.4472, 0.5912], ["Si", 0.8991, 0.0003, 0.6909], ["O", 0.8891, 0.157, 0.4113], ["O", 0.3568, 0.5252, 0.4561], ["O", 0.0934, 0.4384, 0.8161], ["O", 0.1038, 0.0638, 0.7877], ["O", 0.8035, 0.3389, 0.6399], ["O", 0.6956, 0.6563, 0.4598], ["O", 0.3483, 0.2599, 0.7775], ["O", 0.7424, 0.9648, 0.3123], ["O", 0.9781, 0.411, 0.2738], ["O", 0.5006, 0.1153, 0.7954], ["O", 0.6052, 0.7445, 0.7922], ["O", 0.1363, 0.6921, 0.242], ["O", 0.4262, 0.0743, 0.7028], ["O", 0.2542, 0.1454, 0.4918], ["O", 0.207, 0.7166, 0.6749], ["Si", 0.2411, 0.6591, 0.3953], ["Si", 0.8313, 0.6543, 0.5881], ["O", 0.1885, 0.4932, 0.5232], ["O", 0.8979, 0.3324, 0.4693], ["O", 0.7282, 0.3747, 0.3254], ["O", 0.6568, 0.9758, 0.4006], ["O", 0.0402, 0.1092, 0.7029], ["O", 0.3992, 0.6389, 0.6215], ["O", 0.1025, 0.4668, 0.7006], ["Si", 0.2082, 0.4716, 0.4689], ["O", 0.1838, 0.9623, 0.6518], ["O", 0.7531, 0.5849, 0.363], ["Nb", 0.4613, 0.795, 0.8278], ["O", 0.2192, 0.9588, 0.4149], ["O", 0.7303, 0.6953, 0.5785], ["O", 0.5074, 0.415, 0.5008], ["O", 0.8102, 0.5736, 0.6367], ["O", 0.0424, 0.8647, 0.845], ["O", 0.8151, 0.6099, 0.8302], ["O", 0.581, 0.558, 0.6461], ["O", 0.1332, 0.3209, 0.456], ["O", 0.5092, 0.7937, 0.2793], ["O", 0.8665, 0.5641, 0.5545], ["Nb", 0.0836, 0.1449, 0.501], ["O", 0.7561, 0.6322, 0.7144], ["O", 0.0545, 0.547, 0.6135], ["O", 0.7008, 0.9146, 0.2217], ["O", 0.923, 0.1286, 0.5025], ["O", 0.3639, 0.8724, 0.8233], ["O", 0.2911, 0.1185, 0.5869], ["O", 0.6619, 0.382, 0.892], ["Si", 0.7709, 0.521, 0.3155], ["O", 0.643, 0.9569, 0.8256], ["Si", 0.6624, 0.8572, 0.2747], ["Nb", 0.0688, 0.2395, 0.388], ["O", 0.5113, 0.4994, 0.4102], ["O", 0.6536, 0.08, 0.651], ["H", 0.2039, 0.6987, 0.2215], ["H", 0.784, 0.9858, 0.2185], ["H", 0.7094, 0.3194, 0.299], ["H", 0.0234, 0.3656, 0.2732], ["H", 0.7384, 0.3089, 0.8503], ["H", 0.8917, 0.6885, 0.8369], ["H", 0.1219, 0.8696, 0.8388], ["H", 0.6007, 0.3212, 0.9134]]}, "structure_after_r2scan": {"lattice_angstrom": [[12.271, 0.0, 0.0], [-6.135, 10.627, 0.0], [0.0, 0.0, 28.45]], "sites_fractional": [["Mo", 0.1863, 0.7001, 0.0546], ["Te", 0.8527, 0.3662, 0.9912], ["Te", 0.8525, 0.364, 0.1186], ["Mo", 0.3519, 0.0316, 0.054], ["Te", 0.0179, 0.698, 0.9918], ["Te", 0.0203, 0.6997, 0.1183], ["Mo", 0.1861, 0.2, 0.0546], ["Te", 0.8516, 0.8648, 0.991], ["Te", 0.8533, 0.8671, 0.1184], ["Mo", 0.3537, 0.5322, 0.0548], ["Te", 0.0188, 0.1982, 0.991], ["Te", 0.0185, 0.1984, 0.1176], ["Mo", 0.5176, 0.865, 0.0542], ["Te", 0.1863, 0.5322, 0.9916], ["Te", 0.1836, 0.5303, 0.1169], ["Mo", 0.5165, 0.3641, 0.0561], ["Te", 0.1842, 0.0318, 0.9913], ["Te", 0.186, 0.0325, 0.1174], ["Mo", 0.6869, 0.7012, 0.0556], ["Te", 0.3536, 0.3662, 0.9914], ["Te", 0.3507, 0.3655, 0.1188], ["Mo", 0.8526, 0.0316, 0.0544], ["Te", 0.5208, 0.6986, 0.9914], ["Te", 0.5197, 0.7004, 0.1177], ["Mo", 0.6865, 0.2003, 0.0546], ["Te", 0.3517, 0.8649, 0.9905], ["Te", 0.3525, 0.8677, 0.1174], ["Mo", 0.8538, 0.5311, 0.0559], ["Te", 0.5188, 0.1998, 0.992], ["Te", 0.5182, 0.197, 0.1181], ["Mo", 0.0176, 0.865, 0.0548], ["Te", 0.6856, 0.532, 0.9947], ["Te", 0.6858, 0.5324, 0.1188], ["Mo", 0.0171, 0.3637, 0.0542], ["Te", 0.6855, 0.0324, 0.9913], ["Te", 0.6849, 0.0324, 0.1171], ["O", 0.3468, 0.6299, 0.3756], ["Si", 0.3288, 0.9297, 0.4314], ["Si", 0.4758, 0.3798, 0.783], ["Nb", 0.6347, 0.3615, 0.5253], ["O", 0.74, 0.0745, 0.5708], ["Si", 0.9883, 0.9203, 0.807], ["Si", 0.678, 0.5171, 0.6695], ["O", 0.0004, 0.7241, 0.7092], ["O", 0.5007, 0.1911, 0.5208], ["O", 0.168, 0.417, 0.6142], ["O", 0.7345, 0.2664, 0.8223], ["Si", 0.1089, 0.3712, 0.5633], ["Si", 0.1357, 0.7335, 0.7193], ["O", 0.4742, 0.5302, 0.3185], ["O", 0.8379, 0.028, 0.6457], ["Nb", 0.3376, 0.1104, 0.656], ["Nb", 0.8749, 0.3379, 0.4076], ["O", 0.9517, 0.742, 0.4339], ["O", 0.3394, 0.7041, 0.2016], ["O", 0.0414, 0.0018, 0.5445], ["O", 0.1362, 0.2589, 0.5484], ["O", 0.6731, 0.2164, 0.7342], ["O", 0.6165, 0.4168, 0.5785], ["O", 0.9164, 0.5885, 0.2991], ["Nb", 0.8018, 0.1804, 0.5187], ["O", 0.7519, 0.3014, 0.5445], ["O", 0.0352, 0.8918, 0.3457], ["O", 0.6985, 0.6507, 0.892], ["O", 0.8866, 0.4919, 0.4039], ["Nb", 0.2033, 0.5553, 0.655], ["O", 0.3444, 0.9573, 0.487], ["O", 0.6718, 0.5264, 0.2761], ["O", 0.8947, 0.8177, 0.7673], ["Nb", 0.5228, 0.5566, 0.4837], ["O", 0.9648, 0.7681, 0.5956], ["O", 0.6629, 0.096, 0.4776], ["O", 0.4958, 0.5838, 0.234], ["O", 0.8938, 0.8619, 0.6806], ["Si", 0.5856, 0.5921, 0.2779], ["Nb", 0.1045, 0.9262, 0.5912], ["Nb", 0.6296, 0.2135, 0.6701], ["Si", 0.6247, 0.2363, 0.7853], ["O", 0.5054, 0.4653, 0.83], ["Nb", 0.1845, 0.1957, 0.7434], ["O", 0.4982, 0.1788, 0.6249], ["Nb", 0.8104, 0.9963, 0.3763], ["O", 0.8786, 0.9389, 0.8332], ["O", 0.443, 0.7371, 0.8833], ["Nb", 0.4009, 0.9542, 0.7605], ["O", 0.2001, 0.8943, 0.5535], ["O", 0.851, 0.8871, 0.4016], ["Nb", 0.3305, 0.0765, 0.5258], ["Nb", 0.4795, 0.6259, 0.735], ["O", 0.355, 0.6234, 0.79], ["O", 0.9575, 0.3254, 0.5628], ["Nb", 0.7971, 0.5908, 0.4278], ["O", 0.068, 0.084, 0.4326], ["O", 0.1791, 0.3358, 0.7536], ["O", 0.2895, 0.211, 0.6879], ["O", 0.4706, 0.0252, 0.4113], ["O", 0.5912, 0.3497, 0.7831], ["O", 0.8025, 0.9774, 0.7364], ["O", 0.228, 0.8736, 0.7408], ["Nb", 0.7384, 0.8992, 0.7943], ["Si", 0.8861, 0.752, 0.716], ["O", 0.99, 0.105, 0.3458], ["O", 0.1405, 0.6414, 0.3543], ["O", 0.2282, 0.5641, 0.2819], ["O", 0.4902, 0.4775, 0.7403], ["O", 0.7261, 0.4489, 0.4677], ["O", 0.0178, 0.3526, 0.3721], ["O", 0.7045, 0.2081, 0.3967], ["Nb", 0.0734, 0.5879, 0.2925], ["Nb", 0.0391, 0.9102, 0.4046], ["Nb", 0.3892, 0.5004, 0.376], ["Nb", 0.6738, 0.529, 0.8559], ["O", 0.3238, 0.568, 0.7051], ["O", 0.5153, 0.6258, 0.5411], ["O", 0.16, 0.5416, 0.436], ["O", 0.4824, 0.8747, 0.7442], ["O", 0.1283, 0.6368, 0.76], ["Nb", 0.3823, 0.6502, 0.2503], ["O", 0.6827, 0.7389, 0.2899], ["Nb", 0.5553, 0.6719, 0.6102], ["O", 0.6239, 0.852, 0.6091], ["O", 0.2452, 0.3387, 0.3719], ["Si", 0.6172, 0.0709, 0.4217], ["O", 0.2954, 0.7873, 0.4204], ["Si", 0.7062, 0.0005, 0.6214], ["O", 0.626, 0.3722, 0.6831], ["O", 0.5766, 0.7245, 0.6897], ["Nb", 0.1726, 0.5067, 0.7672], ["Nb", 0.884, 0.4351, 0.5929], ["Si", 0.8947, 0.9944, 0.6908], ["O", 0.8863, 0.149, 0.4125], ["O", 0.3499, 0.5142, 0.4572], ["O", 0.0853, 0.4349, 0.8156], ["O", 0.0979, 0.0515, 0.7864], ["O", 0.7923, 0.3231, 0.6405], ["O", 0.697, 0.6445, 0.464], ["O", 0.3406, 0.2538, 0.7793], ["O", 0.7397, 0.9658, 0.3145], ["O", 0.9799, 0.4165, 0.2737], ["O", 0.494, 0.1064, 0.7956], ["O", 0.5996, 0.734, 0.7891], ["O", 0.1402, 0.7086, 0.2454], ["O", 0.4299, 0.075, 0.7022], ["O", 0.2513, 0.141, 0.4928], ["O", 0.1978, 0.7068, 0.6728], ["Si", 0.2343, 0.6512, 0.3964], ["Si", 0.8255, 0.6436, 0.5875], ["O", 0.178, 0.4806, 0.5237], ["O", 0.8933, 0.322, 0.4701], ["O", 0.7228, 0.37, 0.323], ["O", 0.6521, 0.9669, 0.403], ["O", 0.0356, 0.1045, 0.7023], ["O", 0.3917, 0.6274, 0.6212], ["O", 0.0937, 0.4585, 0.7005], ["Si", 0.2017, 0.4609, 0.4694], ["O", 0.182, 0.9538, 0.6528], ["O", 0.7497, 0.5758, 0.3637], ["Nb", 0.4573, 0.784, 0.8263], ["O", 0.213, 0.9486, 0.4141], ["O", 0.7289, 0.6917, 0.5814], ["O", 0.5025, 0.4083, 0.4991], ["O", 0.8025, 0.5551, 0.6347], ["O", 0.0369, 0.8476, 0.8409], ["O", 0.8183, 0.59, 0.8169], ["O", 0.5727, 0.5435, 0.6453], ["O", 0.1263, 0.3094, 0.4572], ["O", 0.5073, 0.7991, 0.2815], ["O", 0.8535, 0.5515, 0.5523], ["Nb", 0.0754, 0.133, 0.5017], ["O", 0.7512, 0.6241, 0.7112], ["O", 0.0415, 0.5342, 0.6134], ["O", 0.6978, 0.9038, 0.2236], ["O", 0.9148, 0.1173, 0.5038], ["O", 0.3578, 0.8608, 0.8208], ["O", 0.2802, 0.1107, 0.588], ["O", 0.6719, 0.3931, 0.8898], ["Si", 0.7681, 0.5177, 0.3142], ["O", 0.6384, 0.9435, 0.8253], ["Si", 0.6593, 0.8557, 0.2772], ["Nb", 0.0672, 0.2308, 0.3889], ["O", 0.517, 0.5136, 0.4103], ["O", 0.6428, 0.0667, 0.652], ["H", 0.2035, 0.7175, 0.2221], ["H", 0.7746, 0.9127, 0.2107], ["H", 0.7145, 0.3187, 0.2962], ["H", 0.0236, 0.372, 0.2659], ["H", 0.7331, 0.3053, 0.8517], ["H", 0.8975, 0.6636, 0.8254], ["H", 0.1234, 0.8676, 0.8408], ["H", 0.6634, 0.3811, 0.9236]]}, "definitions": "The barrier for holes is the channel's valence edge less the insulator's, and that for electrons is the insulator's conduction edge less the channel's. By our own rule, the glass's valence edge passes over one filled level for every 20 anions, which in oxides usually puts it 0.2 to 0.7 eV under the highest, and with nitrogen can put it further. Its conduction edge passes over up to as many empty levels that are spread over fewer than ten atoms.", "notes_on_the_results": {"caveats": ["The barriers rest on the dipoles of the film's faces, which the potential and the assumed amount of hydrogen set, and the standard errors leave that out. The potential feels no long-range field, and nothing keeps a film unpolarised. So a stack's barriers are for the film's middle, between faces whose own can differ by up to 1 eV in the stacks that count. An insulator that is grown on a sheet may meet it quite differently, and its screening of the sheet's gap isn't included."], "why_null": "Most of this design's stacks have no gap, so charge can cross their interfaces and pin the line-up. The mean barriers are left null, as are those of each stack with no gap."}, "run_times": ["r²SCAN and HSE06 on the channel in our DFT code, 2 runs (3 to 12 atoms): 17 to 235 s each on 16 vCPUs (AMD EPYC, Intel Xeon).", "melt and quench of the film with PET-MAD, 16 runs (154 atoms): 963 to 2,609 s each on 4 vCPUs (AMD EPYC, Intel Xeon).", "relaxation of the sheet on the film with PET-MAD and D3, 16 runs (190 atoms): 459 to 737 s each on 4 vCPUs (AMD EPYC).", "r²SCAN+rVV10 relaxation of the stack in our DFT code, 16 runs (190 atoms): 121 to 253 s each on 16 vCPUs (AMD EPYC, Intel Xeon).", "melt, quench and vibrations of the glass with PET-MAD, on its energy's gradient, 6 runs (99 atoms): 3,130 to 3,443 s each on 4 vCPUs (AMD EPYC).", "r²SCAN relaxation of the glass in our DFT code, 6 runs (99 atoms): 164 to 548 s each on 16 vCPUs (AMD EPYC, Intel Xeon).", "levels of the glass in our DFT code, once with HSE06 and twice with dielectric-dependent PBE0, 6 runs (99 atoms): 202 to 544 s each on 16 vCPUs (AMD EPYC, Intel Xeon)."]}